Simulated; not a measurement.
{"formula": "K2MgCoF6", "space_group": "P4/mmm", "property": "effective masses", "method": {"name": "r²SCAN+U without spin–orbit coupling or phonons, as the bare bands' conductivity masses, averaged over each edge's carriers at 300 K", "program": "The DFT code and BoltzTraP2 26.3.1"}, "notes": ["A carrier's mass is the harmonic mean over directions.", "The distance to the next band is the least at one k-point, among the states within 0.1 eV of the edge.", "The masses are averaged over magnetic domains.", "The moments are held in their order, which a real crystal may have lost at 300 K. Another order, even of nearly the same energy, can halve or double a heavy mass.", "Values are capped at 50 mₑ. A heavier mass is only rough, and the interpolation's noise can make it far too light.", "These masses can depend strongly on the U, and with the same U two codes differed by a quarter in one of our tests. Real carriers in such a crystal may hop as small polarons, which are left out.", "The remaining notes are on the crystal's structure and ground state.", "In our tests on five chlorides and bromides, the gap in r²SCAN with a U was up to 1.5 eV too narrow. We have tested no fluoride, whose gap may be several eV too narrow.", "r²SCAN+U can choose the wrong magnetic order, or give one to a crystal that really has none."], "caution": "Some of these results are doubtful; see the notes after them.", "structure": {"cell": {"a": 4.026, "c": 8.048}, "sites": [["K", "2g", 0, 0, 0.2497], ["Mg", "1c", 0.5, 0.5, 0], ["Co", "1d", 0.5, 0.5, 0.5], ["F", "2e", 0, 0.5, 0.5], ["F", "2f", 0, 0.5, 0], ["F", "2h", 0.5, 0.5, 0.2455]], "relaxed_in": "r²SCAN+U (U = 2.3 eV on Co)", "starting_structure": "a calculated one, made by putting other elements into a structure from the Materials Project or the Crystallography Open Database and relaxing it with the learned potential PET-OMat"}, "values": {"electron_mass_mₑ": "over 50", "electron_masses_by_direction_mₑ": {"in the ab plane": "over 50", "along c": "over 50"}, "electron_density_of_states_mass_mₑ": 35, "effective_density_of_conduction_states_at_300_K_per_cm3": 5.2e+21, "distance_to_the_next_conduction_band_of_its_spin_eV": 0.99, "hole_mass_mₑ": 19, "hole_masses_by_direction_mₑ": {"in the ab plane": 13, "along c": "over 50"}, "hole_density_of_states_mass_mₑ": 16, "effective_density_of_valence_states_at_300_K_per_cm3": 1.6e+21, "distance_to_the_next_valence_band_of_its_spin_eV": 0.0}, "ground_state": {"method": "r²SCAN+U", "program": "dft", "energy_above_hull_meV_per_atom": 2, "magnetic_order": "antiferromagnetic"}, "notes_on_the_results": {"notes": ["Electrons: 190 mₑ in the ab plane and 4700 along c, with a harmonic mean of 280. Their density-of-states mass, with all bands and valleys, is 34.9 mₑ. At the edge's own wavevector, the next band of its spin lies 1.28 eV higher. Among the states within 0.1 eV of the edge, that vertical distance falls to about 0.99 eV.", "Holes: 12.6 mₑ in the ab plane and 590 along c, with a harmonic mean of 18.7. Their density-of-states mass, with all bands and valleys, is 16.1 mₑ. At the edge's own wavevector, the next band of its spin lies 0.04 eV lower. Among the states within 0.1 eV of the edge, that vertical distance falls to zero.", "The magnetic cell is twice as large as the crystal's primitive cell. That folds the bands, so the next band can be the same one, brought from another wavevector."], "on_the_method": {"known_error": "We have no test on magnets or on bands as narrow as its electrons' and holes', whose masses depend strongly on the functional and the U, and whose real carriers often hop as small polarons."}}, "run_times": {"this_property": ["r²SCAN+U single point with band energies, 4 runs (20 atoms, 135 k-points, spin-polarised): from 28 s (bands at 58 k-points) to 1.8 min (bands at 320 k-points) on 16 vCPUs (Intel Xeon), summing to 4.8 min.", "BoltzTraP2, band interpolation and Boltzmann transport (20 atoms, 6 bands, 189 irreducible k-points): 3 s on 4 vCPUs (AMD EPYC).", "Together these used 78 vCPU-minutes."]}}